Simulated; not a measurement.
{"formula": "CsSrScBr6", "space_group": "P-31c", "property": "orbital make-up of the electronic states", "method": {"name": "r²SCAN+rVV10, with Löwdin's projections of the states", "program": "our DFT code", "known_error": "In our tests on 61 crystals, our DFT code and VASP agreed within 0.05 eV on a centre and 1 point on a share nine times in ten, but another choice of orbitals often changes a share by 10 to 60% of itself, and typically moves a centre by 0.1 eV, or by 0.3 for an early metal's d and 0.7 for a metal's p."}, "notes": ["Our DFT code projects the states on free atoms' orbitals, made orthogonal by Löwdin's method, and our own script averages over energy, so counts and shares are approximate.", "A shell's centre is the mean energy of the middle 80% of its filled states, over all its element's atoms, and its marks are the means around their 10% and 90% points. Its count includes its share of the bonds, so a formally empty shell has one too.", "Energies are from the valence-band top, and states are counted down to −17 eV. A shell may have gaps between its marks, so its centre is a mean and needn't be a level. Weight in a distant band can pull a mark far out, and the centre too.", "The shares of the highest filled and the lowest empty state are means over any states that are degenerate with them. Those within 0.3 eV can differ, since a flatter band nearby can outweigh that state.", "The rest of the states lies in shells that aren't named, such as most elements' outer s, or in no orbital, as between the atoms. Most metals' empty p shells aren't projected on, so their neighbours' counts and shares take in part of that weight.", "The empty d shell of Sr is projected on for the shares, and not for the counts.", "The empty d shell of Cs isn't projected on, so the other atoms' shares take in part of that weight.", "The d shells of Sr and Sc are wide enough to take in part of the neighbours' states, so their weight in the filled states can be too high.", "These states are calculated without spin–orbit coupling, which would split Br 4p and Cs 5p.", "The remaining notes are on the crystal's structure and ground state.", "The gap of a halide in r²SCAN+rVV10 is typically 25 to 35% too narrow, by our tests."], "values": {"filled_shells": {"Cs 5p": {"electrons_per_atom": 6.0, "centre_eV": -6.2, "lower_mark_eV": -6.2, "upper_mark_eV": -6.1}, "Sc 3d": {"electrons_per_atom": 1.5, "centre_eV": null, "lower_mark_eV": null, "upper_mark_eV": -1.1}, "Br 4p": {"electrons_per_atom": 5.6, "centre_eV": -0.94, "lower_mark_eV": -1.9, "upper_mark_eV": -0.1}}, "shares_within_0.3_eV_of_the_valence_band_top_percent": {"Br 4p": 97, "Sr 4d": 2, "the rest": 1}, "shares_within_0.3_eV_of_the_conduction_band_bottom_percent": {"Sc 3d": 87, "Br 4p": 9, "Sr 4d": 1, "the rest": 3}, "shares_of_the_highest_filled_state_percent": {"Br 4p": 99, "the rest": 1}, "shares_of_the_lowest_empty_state_percent": {"Sc 3d": 87, "Br 4p": 6, "Sr 4d": 2, "the rest": 5}}, "structure": {"cell": {"a": 7.49, "c": 14.992}, "sites": [["Cs", "2b", 0, 0, 0], ["Sr", "2c", "1/3", "2/3", 0.25], ["Sc", "2d", "2/3", "1/3", 0.25], ["Br", "12i", 0.037, 0.3922, 0.6447]], "relaxed_in": "r²SCAN+rVV10", "starting_structure": "a calculated one from the Alexandria database"}, "ground_state": {"method": "r²SCAN+rVV10", "program": "our DFT code", "energy_above_hull_meV_per_atom": 70, "magnetic_order": "none"}, "notes_on_the_results": {"notes": ["Part of Sc 3d lies far down, among the s bands, which pull its lower mark down to −8.1 eV, and can pull its centre too, which comes out at −1.62 eV, so neither is given as a value.", "The highest energy at which Cs 5p holds most of the states is −6.15 eV, and the next band begins 3.65 eV above that."]}, "run_times": {"this_property": ["Our DFT code, r²SCAN+rVV10 single point with density of states, 2 runs (18 atoms, 48 k-points, 324-point k-mesh for the density of states): 36 to 57 s each on 16 vCPUs (Intel Xeon).", "Of these, the runs added for the analysis of the shells (methods run: r²SCAN+rVV10) used 9.6 vCPU-minutes.", "Of these, the runs added for the analysis of the band edges (methods run: r²SCAN+rVV10) used 15 vCPU-minutes.", "A calculation may also rest on runs that weren't added for it."]}}